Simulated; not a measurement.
{"formula": "SrZnGa", "space_group": "Imm2", "property": "relaxed structure and formation energy", "method": {"name": "r²SCAN", "program": "dft", "known_error": "On alloys and other crystals with few anions or none in our tests, it missed measured formation enthalpies by 0.05 eV per atom and volumes by 1.5% on average. Its competing phases and elements may have used one too. Put on one zero, their energies agreed within 0.13 meV per atom in nine of ten, but about one magnetic run in fifty ended in another state."}, "notes": ["A learned potential took the relaxation's first steps, and DFT finished it. No distortion of lower symmetry was looked for, except any that an order of spins or orbitals brings, so the crystal may be unstable against one.", "The hull is built from a list of measured and predicted phases of these elements, in the same method. Most of those were relaxed by a learned potential and then loosely by DFT, which in a few left the potential's cell as it was.", "The states at the Fermi level are averaged over about 0.1 eV.", "A label such as Sr1 counts that element's sites, in the structure's order.", "The formation energy is relative to fcc Sr (ferromagnetic in r²SCAN, unlike the real metal; the moments lower that metal by about 8 meV per Sr atom), hcp Zn and α-Ga.", "Our list of phases has no other structure of this formula, so none was compared."], "structure": {"cell": {"a": 4.628, "b": 7.661, "c": 7.956}, "sites": [["Sr", "2a", 0, 0, 0], ["Sr", "2b", 0, 0.5, 0.0758], ["Zn", "4d", 0, 0.2067, 0.373], ["Ga", "4d", 0, 0.3101, 0.7068]], "relaxed_in": "r²SCAN", "before_relaxation": {"source": "a calculated one from the Open Quantum Materials Database", "space_group": "Imm2", "cell": {"a": 4.667, "b": 7.673, "c": 8.027}, "sites": [["Sr", "2a", 0, 0, 0], ["Sr", "2b", 0, 0.5, 0.0817], ["Zn", "4d", 0, 0.2029, 0.3763], ["Ga", "4d", 0, 0.3122, 0.709]]}}, "values": {"formation_energy_eV_per_atom": -0.427, "energy_above_hull_meV_per_atom": 0, "cohesive_energy_eV_per_atom": 2.46, "band_gap_eV": 0.0, "states_at_fermi_level_per_eV_per_atom": 0.4, "unenhanced_sommerfeld_coefficient_mJ_per_K2_per_mol_of_atoms": 0.95, "density_g_per_cm3": 5.24, "volume_Å3_per_atom": 23.51, "magnetic_order": "none", "dimensions_of_bonding": 3, "is_polar": true, "nearest_neighbours_Å": {"Zn–Ga": 2.67, "Sr–Ga": 3.19, "Sr–Zn": 3.23}, "neighbours": {"Sr1": "6 Ga (4 at 3.19 and 2 at 3.33 Å), 6 Zn (2 at 3.36 and 4 at 3.38 Å) and 2 Sr at 3.88 Å", "Sr2": "6 Zn (4 at 3.23 and 2 at 3.26 Å), 6 Ga (2 at 3.28 and 4 at 3.48 Å) and 2 Sr at 3.88 Å", "Zn": "3 Ga (2 at 2.67 and 1 at 2.77 Å), 1 Zn at 3.17 Å and 6 Sr at 3.23 to 3.38 Å", "Ga": "3 Zn (2 at 2.67 and 1 at 2.77 Å), 1 Ga at 2.91 Å and 6 Sr at 3.19 to 3.48 Å"}, "lowest_mixture_of_other_formulas": [{"formula": "Sr2Zn3Ga", "space_group": "Cm", "share_of_atoms": 0.667, "formation_energy_eV_per_atom": -0.337, "structure_is_by_analogy": true}, {"formula": "SrGa2", "space_group": "P6/mmm", "share_of_atoms": 0.333, "formation_energy_eV_per_atom": -0.602, "structure_is_from": "the Materials Project"}], "energy_above_that_mixture_meV_per_atom": -2}, "notes_on_the_results": {"notes": ["The relaxed crystal is itself among the listed phases, one from OQMD.", "No lower state came from starting with parallel spins. The first, coarse run had moments, which died in the relaxation."]}, "run_times": {"relaxation_and_ground_state": ["The learned potential PET-MAD, first guess at the structure, which DFT may not use (6 atoms): 16 s on 4 vCPUs (AMD EPYC).", "r²SCAN single point, 5 runs (6 atoms): from 15 s (256 k-points, spin-polarised, light settings) to 24 s (720 k-points) on 4 vCPUs (AMD EPYC), summing to 1.7 min.", "r²SCAN relaxation (6 atoms, 288 k-points, spin-polarised, 6 steps): 19 s on 16 vCPUs (AMD EPYC).", "r²SCAN single point with band energies (6 atoms, 320 k-points, bands at 231 k-points): 14 s on 16 vCPUs (AMD EPYC).", "Together these used 17 vCPU-minutes."]}}